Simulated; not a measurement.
{"formula": "Ag5CoF8", "space_group": "I-4", "property": "magnetic ordering temperature, exchange couplings and magnons", "method": {"name": "r²SCAN+U (U = 2.3 eV on Co) fit to collinear orders' energies, with a classical Monte Carlo", "program": "The DFT code and UppASD 6.0.2", "known_error": "On oxides and fluorides with a U it was mostly too low, and came within a quarter of the measured ordering temperature for 7 of 9 in our first test but only 1 of 11 in a second, where it gave 0.1 to 2 times the measured one, and it was far too high for a ferromagnetic iodide."}, "notes": ["The couplings are from the energies of collinear orders, with the relaxed crystal held. 14 runs were made, in cells of up to 28 atoms. The k-meshes have 54 to 108 points.", "The Curie–Weiss temperature is much rougher than an ordering temperature, and can have the wrong sign where couplings compete.", "A coupling's neighbours are the number of such pairs that an atom of its first site has, on average.", "With a U the couplings and magnons may still be too strong. Classical spins order too low, which can hide that in the temperature.", "An element's sites are numbered as they come in the structure.", "The remaining notes are on the crystal's structure and ground state.", "r²SCAN+U can choose the wrong magnetic order, or give one to a crystal that really has none."], "caution": "The crystal's structure or ground state is in some doubt; see the notes after the results.", "structure": {"cell": {"a": 6.798, "c": 7.908}, "sites": [["Ag", "2a", 0, 0, 0], ["Ag", "8g", 0.0795, 0.2555, 0.6388], ["Co", "2c", 0, 0.5, 0.25], ["F", "8g", 0.0562, 0.2203, 0.3138], ["F", "8g", 0.0568, 0.3055, 0.9787]], "relaxed_in": "r²SCAN+U (U = 2.3 eV on Co)", "starting_structure": "a calculated one from the Alexandria database"}, "values": {"curie_temperature_K": 20, "mean_field_temperature_K": 29, "curie_weiss_temperature_K": 14, "model_keeps_the_order": true, "magnon_bandwidth_meV": 23, "spin_wave_stiffness_meV_Å2": 22, "exchange_stiffness_pJ_per_m": 0.19, "mean_spins_with_what_they_induce_μB": {"Ag1": 1.0, "Co": 3.0}, "chief_couplings": [{"pair": "Ag1–Co", "distance_Å": 3.93, "neighbours": 4, "J_meV": 1.53}, {"pair": "Ag1–Co", "distance_Å": 6.84, "neighbours": 4, "J_meV": 0.1}, {"pair": "Ag1–Ag1", "distance_Å": 6.22, "neighbours": 8, "J_meV": 0.05}, {"pair": "Ag1–Ag1", "distance_Å": 6.8, "neighbours": 4, "J_meV": 0.56}, {"pair": "Ag1–Ag1", "distance_Å": 7.91, "neighbours": 2, "J_meV": -0.28}, {"pair": "Co–Co", "distance_Å": 6.22, "neighbours": 8, "J_meV": -0.03}, {"pair": "Co–Co", "distance_Å": 6.8, "neighbours": 4, "J_meV": -0.06}]}, "ground_state": {"method": "r²SCAN+U", "program": "dft", "energy_above_hull_meV_per_atom": 40, "magnetic_order": "ferromagnetic"}, "notes_on_the_results": {"notes": ["They are fitted to E = −Σ J e·e over pairs of unit vectors, so a positive J favours parallel spins. There are 7 couplings, out to 7.9 Å, which take in those of longer bonds. The fit has no separate term for 3 bonds within that reach, the shortest at 7.85 Å, so their couplings are either missing or taken in by others. The fit misses the energies by 0.02 meV per spin, where those energies span 6.5 meV per spin. Divalent silver is like divalent copper, for which KCuF₃ came out over four times too warm, and it has hardly been tested here.", "All of one atom's couplings add up to: Ag1 +8.55, Co +6.04 meV.", "In the model this order is stable against every small turn, so no spiral, canting or other order lies lower.", "The magnons are from linear spin-wave theory without anisotropy. Their stiffness is the geometric mean of three principal values that run from 11 to 31 meV Å².", "With the same couplings, quantum spins that all had one S would have mean-field and Curie–Weiss temperatures (S + 1)/S times as large as these classical ones. But the model's moments differ in size, and if the real spins do too, no such factor holds.", "The remaining notes are on the crystal's structure and ground state.", "The crystal's relaxation moved far from the starting structure.", "The crystal has moments on Ag, which has no U, and in our tests on such compounds the gap in r²SCAN+U was typically a third of HSE06's."]}, "run_times": {"this_property": ["r²SCAN+U single point, 2 runs (14 atoms, 108 k-points, spin-polarised): 20 to 22 s each on 4 vCPUs (AMD EPYC).", "r²SCAN+U single point, 12 runs (28 atoms, spin-polarised): from 18 s (54 k-points) to 3.0 min (63 k-points) on 16 vCPUs, summing to 14 min.", "UppASD, classical Heisenberg Monte Carlo temperature scan with the model's ground state and spin waves (2 spins and 21 couplings per cell, supercells of some thousands of spins): 20 s on 16 vCPUs (AMD EPYC).", "Together these used 3.9 vCPU-hours."]}}